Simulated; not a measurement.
{"formula": "YbAgGe", "space_group": "P-62m", "property": "electric field gradients and quadrupole couplings", "method": {"name": "r²SCAN", "program": "dft", "known_error": "In our tests on 74 crystals, none a known magnet or with a U, 83 quadrupole couplings lay typically 10% from the measured ones, but small ones can be far off, and in four salts with nearly degenerate d orbitals Fe's Mössbauer splittings were mostly 1.6 to 3 times too large."}, "notes": ["The gradients are for atoms at rest. Vzz is the tensor's principal value of largest size. A coupling is the size of eQVzz/h, for the isotope's tabulated quadrupole moment Q (Stone, IAEA, INDC(NDS)-0833, 2021). A site's number counts its element's sites in the structure's order.", "Spin–orbit coupling is left out, which can move the gradients at and beside Yb. In our tests it moved some heavy elements' by next to nothing, and Bi's in Bi₂Se₃ by over half.", "The gradients are those of the magnetic state, whose order, uneven filling of the orbitals or slight distortion can give a site a gradient or an asymmetry that the structure's symmetry forbids. Where it makes a site's atoms differ, the largest is given. An NQR line leaves out the hyperfine field of that order, which would split it.", "The remaining notes are on the crystal's structure and ground state.", "r²SCAN binds trivalent Yb too weakly, by about 0.6 eV for each Yb atom beyond its usual error, and divalent YbCl₂ by 0.4, in our tests against measurement. It also puts Yb's filled 4f levels too high, which narrows the gap of a compound of divalent Yb or closes it."], "caution": "Some of these results are doubtful; see the notes after them.", "values": {"sites": {"Yb": {"Vzz_1e21_V_per_m2": null}, "Ag": {"Vzz_1e21_V_per_m2": 2.09, "asymmetry": 0.51}, "Ge1": {"Vzz_1e21_V_per_m2": 5.98, "asymmetry": 0.0, "Vzz_axis": "along c", "isotope": "73Ge", "quadrupole_coupling_size_MHz": 28.4, "highest_NQR_line_MHz": 4.73}, "Ge2": {"Vzz_1e21_V_per_m2": -11.1, "asymmetry": 0.0, "Vzz_axis": "along c", "isotope": "73Ge", "quadrupole_coupling_size_MHz": 52.4, "highest_NQR_line_MHz": 8.74}}}, "structure": {"cell": {"a": 7.108, "c": 4.239}, "sites": [["Yb", "3f", 0.4215, 0, 0], ["Ag", "3g", 0.7535, 0, 0.5], ["Ge", "1a", 0, 0, 0], ["Ge", "2d", "1/3", "2/3", 0.5]], "relaxed_in": "r²SCAN", "starting_structure": "a measured one from the Crystallography Open Database"}, "ground_state": {"method": "r²SCAN", "program": "dft", "energy_above_hull_meV_per_atom": 0, "magnetic_order": "ferromagnetic", "kind_of_order_is_decided_in_this_method": false}, "notes_on_the_results": {"notes": ["In 10²¹ V/m², Vzz comes out as +6.15 (asymmetry 0.39) at Yb. That isn't given as a value, since the f shell may be partly filled, and this calculation can't be relied on for which of its orbitals are filled.", "By Löwdin's projections, Ge1's p orbital along the axis of Vzz holds 1.05 electrons, and the two across it 1.12 each on average; Ge2's p orbital along the axis of Vzz holds 1.16 electrons, and the two across it 1.03 each on average. These counts move charge from anions to cations, so they compare only between sites with like neighbours, and to about 0.03 electron. In our tests an imbalance of under 0.2 electron followed the gradient poorly.", "At Ag, a coarser mesh of k-points may change the gradient by up to a quarter, or by 0.04 × 10²¹ V/m² where it is small.", "The remaining notes are on the crystal's structure and ground state.", "The magnetic order is undecided, since the lowest states are too close to rank with confidence. DFT often gives a metal weak moments that the real one lacks, so this one's may not be real.", "Spin–orbit coupling takes the ground state's density of states at the Fermi level from 1.73 to 2.12 per eV per atom. So large a change may come from a sharp peak, and is then unreliable.", "Spin–orbit coupling takes the ground state's largest spin moment from 0.39 to 0.24 μB."]}, "run_times": {"this_property": ["r²SCAN single point with electric field gradients, 2 runs (9 atoms, spin-polarised): 1.8 min (1,215 k-points) and 3.3 min (2,736 k-points) on 16 vCPUs (AMD EPYC).", "r²SCAN single point (9 atoms, 576 k-points, spin-polarised): 5.2 min on 4 vCPUs (AMD EPYC).", "Together these used 1.7 vCPU-hours."]}}